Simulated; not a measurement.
{"formula": "Ta2Co2AlSb", "space_group": "I-42d", "property": "large polarons", "method": {"name": "r²SCAN, by Fröhlich's model and Feynman's solution of it, from the band masses, the Born charges and the vibrations at Γ", "program": "dft", "known_error": "In our tests on six simple semiconductors and halides, the electrons' coupling lay within 20% of the value that follows from measurements in five (listed by Devreese, arXiv:cond-mat/0004497) and was half of it in CuCl (whose measured phonon we took from memory), and holes, edges of d or f bands and compounds of Pb, Bi or Po weren't tested."}, "notes": ["Spin–orbit coupling is left out. Where an edge is made of the levels of Ta or Sb, other than s levels, it can change that carrier's mass severalfold, and the other values change with the mass.", "Masses are in electron masses, at the polar phonons' energy from each band edge, and α is the Fröhlich coupling. The model leaves out short-range forces, which can trap a carrier whatever its α.", "Here k is in the reciprocal vectors of the cell that is given.", "The remaining notes are on the crystal's structure and ground state.", "r²SCAN puts the magnetic metals Cr, Fe and Co too low in energy beside many of their compounds, so one that has been made can seem unstable, most of all where that element is among its competing phases.", "In an intermetallic compound, boride, carbide or silicide of a transition metal, the gap in r²SCAN can be too wide as well as too narrow."], "caution": "Some of these results are doubtful; see the notes after them.", "values": {"electron_frohlich_coupling": null, "electron_polaron_binding_meV": null, "electron_polaron_mass_m_e": null, "hole_frohlich_coupling": 0.288, "hole_polaron_binding_meV": 11, "hole_polaron_mass_m_e": 0.77, "mean_longitudinal_polar_phonon_meV": 40}, "structure": {"cell": {"a": 5.818, "c": 11.63}, "sites": [["Ta", "8c", 0, 0, 0.2434], ["Co", "8d", 0.2466, 0.25, 0.125], ["Al", "4a", 0, 0, 0], ["Sb", "4b", 0, 0, 0.5]], "relaxed_in": "r²SCAN", "starting_structure": "a calculated one from the Open Quantum Materials Database"}, "ground_state": {"method": "r²SCAN", "program": "dft", "energy_above_hull_meV_per_atom": 51, "magnetic_order": "none"}, "notes_on_the_results": {"notes": ["ε∞ is 19.50 and ε₀ is 29.7, and 1/ε∞ − 1/ε₀, as a mean over directions, is 0.0176. The longitudinal polar modes that screen most lie between 33 and 44 meV.", "Electrons, at Γ: the conductivity mass is 1.2, and α uses ⟨√m⟩² = 1.3. Summed over the polar modes, α is 0.36, and with a mean phonon of 40 meV the length √(ħ/2mω) is 8.7 Å. The polaron is bound by 14.6 meV, and its mass is 1.3. None of these numbers for the electrons counts as a value, since in r²SCAN another valley at the zone-boundary point k = (0, 0, 1), or a flat stretch of the band, lies within 0.05 eV of their edge, and the model leaves that out.", "Holes, at Γ: the conductivity mass is 0.73, and α uses ⟨√m⟩² = 0.78, over 2 bands. Summed over the polar modes, α is 0.29, and with a mean phonon of 40 meV the length √(ħ/2mω) is 11.1 Å. The polaron is bound by 11.5 meV, and its mass is 0.77. With the band's anisotropy, the coupling is taken to add to the polaron's mass as α = 0.32 would in a round band. By direction and band, the masses run from about 0.40 to 1.9 or more, so one mass stands for them only roughly. Another valley at a point near k = (0.48, 0.48, 0), 0.14 eV further from the gap, is left out.", "With so narrow a calculated gap, ε∞ and a light band's mass can be far off, and the polarons' values with them."]}, "run_times": {"this_property": ["r²SCAN DFPT Γ-point phonons, permittivity and Born charges with their ground state (12 atoms, 147 k-points, further k-points of its own for the field's response): 44 s on 16 vCPUs (AMD EPYC).", "r²SCAN single point with band energies, 6 runs (12 atoms, 75 k-points): from 8 s (bands at 3 k-points) to 22 s (bands at 14 k-points) on 4 vCPUs, summing to 96 s.", "Together these used 18 vCPU-minutes."]}}